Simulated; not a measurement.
{"formula": "CaLaPdAu", "space_group": "Amm2", "property": "surface energy and work function", "of": {"face": "(0 1 1)", "terminations": ["half a plane of Ca, with Pd at 1.04 Å beneath it as cut", "half a plane of Ca, with La at 1.04 Å beneath it as cut"]}, "method": {"name": "r²SCAN on a slab", "program": "dft", "known_error": "In our r²SCAN tests, work functions were 0.2 eV too low on average and up to 0.7 (37 faces of 16 crystals), and five elements' mean surface energies within 21% of measurement; compounds' are untested."}, "notes": ["The surface stress is rough: in our test on one face of a metal, it went from 0.8 to 1.9 N/m with the mesh and the thickness.", "The cut leaves half of one plane on each side, and a face that ends in a whole plane can have very different values.", "The slab's two sides differ, so its energy and stress are their means, and any pair of numbers is in the order of the terminations.", "The slab is bare and stoichiometric. A learned potential (PET-OMat) chose its cut and starting positions, from which r²SCAN relaxed it, with its middle held. A reconstruction may have been missed, and no other thickness was tried.", "The values leave out spin–orbit coupling."], "structure": {"cell": {"a": 4.5, "b": 4.017, "c": 11.274}, "sites": [["Ca", "2a", 0, 0, 0], ["La", "2b", 0.5, 0, 0.2746], ["Pd", "2a", 0, 0, 0.7241], ["Au", "2b", 0.5, 0, 0.5561]], "relaxed_in": "r²SCAN", "starting_structure": "a calculated one from the Alexandria database", "slab": {"atoms": 32, "thickness_A": 15.1, "surface_cell": {"a": 4.5, "b": 11.97, "gamma": 90.0}}}, "values": {"mean_surface_energy_J_per_m2": 1.0, "work_function_eV": [3.01, 2.76], "mean_tensile_surface_stress_averaged_over_directions_N_per_m": 0.6, "outer_atoms_move_out_from_slab_middle_A": [{"Ca": -0.2}, {"Ca": -0.1}]}, "ground_state": {"method": "r²SCAN", "program": "dft", "energy_above_hull_meV_per_atom": 3, "magnetic_order": "none"}, "notes_on_the_results": {"notes": ["The cut breaks 7.4 Ca–Au (3.08 Å), 7.4 La–Pd (3.07 Å), 5.6 Ca–Pd (3.11 to 3.23 Å), 3.7 La–Au (3.18 Å) and 3.7 La–La (4.02 Å) bonds per nm², for the two new faces together.", "Another cut of this face gives 0.98 J/m², as the mean of its two sides."]}, "run_times": {"this_property": ["The learned potential PET-OMat, first guess at the structure, which DFT may not use (4 atoms): 8 s on 4 vCPUs (AMD EPYC).", "The learned potential PET-OMat, screening and relaxations of candidate slabs, 3 runs (at most 112 atoms): from 34 s (1 face) to 2.0 min (13 faces) on 16 vCPUs (AMD EPYC), summing to 3.3 min.", "r²SCAN relaxation in a fixed cell, 5 runs (cell with vacuum): from 21 s (12 atoms, 81 k-points, 4 steps) to 3.0 min (32 atoms, 36 k-points, 5 steps) on 16 vCPUs (Intel Xeon), summing to 7.6 min.", "r²SCAN single point, 7 runs: from 39 s (8 atoms, 1,050 k-points) to 2.1 min (32 atoms, 65 k-points, cell with vacuum) on 16 vCPUs (Intel Xeon), summing to 8.0 min.", "r²SCAN single point, 3 runs (4 atoms): from 63 s (2,940 k-points) to 92 s (2,340 k-points) on 4 vCPUs (Intel Xeon), summing to 4.0 min.", "Together these used 5.3 vCPU-hours.", "These runs were for 5 cuts of its faces together."]}}